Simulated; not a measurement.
{"formula": "CsNiThSe3", "space_group": "P-1", "property": "Bader charges", "method": {"name": "r²SCAN+rVV10, with Bader's analysis of the density", "program": "our DFT code", "known_error": "In our tests on over 100 crystals, our DFT code's and VASP's mean charges of an element differed by 0.01 e in the median, and by about 0.3 e at most, in perchlorates, where our DFT code's match a calculation with all the electrons."}, "notes": ["Sites are numbered by element in the order of the structure's list, and are given only where an element's atoms differ by 0.05 e or more.", "A Bader charge is not an oxidation state: in a salt it's usually smaller, and in an alloy it also counts how the atoms share the space.", "Our own script averages the atoms' charges, and gives any maximum of the density on a bond between two like atoms of a non-metal or metalloid to those atoms.", "The values leave out spin–orbit coupling.", "The remaining notes are on the crystal's structure and ground state.", "r²SCAN's large moments can open a gap in a chalcogenide or pnictide of Fe, Co or Ni that is really a metal, as FeSe is, though a real gap may also be over twice as wide.", "r²SCAN+rVV10 can choose the wrong magnetic order, or give one to a crystal that really has none."], "values": {"mean_charges_e": {"Cs": 0.8, "Ni": 0.32, "Th": 2.19, "Se": -1.1}, "charges_of_unlike_sites_e": {"Se1": -1.13, "Se2": -1.23, "Se3": -0.94}, "mean_basin_volumes_Å3": {"Cs": 37.5, "Ni": 14.6, "Th": 21.8, "Se": 35.6}}, "structure": {"cell": {"a": 4.176, "b": 9.775, "c": 9.903, "alpha": 68.09, "beta": 89.89, "gamma": 89.2}, "sites": [["Cs", "2i", 0.239, 0.2867, 0.2476], ["Ni", "2i", 0.1935, 0.4234, 0.5854], ["Th", "2i", 0.2549, 0.811, 0.1676], ["Se", "2i", 0.2406, 0.3841, 0.8493], ["Se", "2i", 0.2514, 0.9712, 0.8439], ["Se", "2i", 0.2826, 0.6854, 0.4741]], "relaxed_in": "r²SCAN+rVV10", "starting_structure": "a calculated one from the Alexandria database"}, "ground_state": {"method": "r²SCAN+rVV10", "program": "our DFT code", "energy_above_hull_meV_per_atom": 48, "magnetic_order": "antiferromagnetic"}, "notes_on_the_results": {"notes": ["The basins leave out 4% of the cell, where the density is under 0.001 electrons per bohr³.", "The remaining notes are on the crystal's structure and ground state.", "The crystal's relaxation began in space group P2_1/m with 12 atoms in the primitive cell, and didn't keep that symmetry."]}, "run_times": {"this_property": ["Our DFT code, r²SCAN+rVV10 single point with Bader charges (24 atoms, 60 k-points, spin-polarised): 2.4 min on 16 vCPUs (Intel Xeon)."]}}